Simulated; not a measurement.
{"material": "Fm-3m ScSe(100) on Fm-3m Fe₃Si(100)", "family": "joints between two conductors", "design": {"substrate": "Fe3Si", "film": "ScSe", "fit": 1}, "method": "One abrupt interface between two stoichiometric slabs in vacuum, at 0 K, with the film strained to the substrate. Indices are on the axes of each space group's standard setting. Each crystal was relaxed beforehand in r²SCAN+rVV10 in VASP. The learned potential PET-MAD ranked its faces and endings, and with D3 chose the arrangement, and but for magnetic metals and some other magnets set the film's thinning and inner displacements and each slab's far face, which DFT holds as they are. r²SCAN+rVV10 in our DFT code (PAW, 480 eV, dipole correction) relaxed up to 6 Å on each side of the interface, and the same atoms of each slab alone, for up to three pairs of endings. The values are those of the pair with the highest work of separation less the cost of its two cuts, which is the potential's less what the bare slabs gain in DFT.", "check_against_measurements": {"summary": "The works were compared with published values for 30 pairs. The 6 pairs of solid elements, whose values rest on estimated surface energies, were 0.27 J/m² off (root mean square), but the 24 of a metal on a carbide, nitride or boride, mostly measured as liquid drops and then raised by 28% (the median by which the solid metals' calculated surface energies exceed their liquids' measured surface tensions), were 1.3 J/m² too high on average, and their differences hardly beat predicting none (1.15 against 1.26 J/m²). The work functions of 41 faces, nearly all of elements, were 0.31 eV off, and 0.11 eV too low on average. Works between other compounds, and the distance, are unchecked. About a fifth of the library was added after this comparison: most of its magnets, ordered alloys and semimetals, every crystal of over 24 atoms, and those with Pr, Nd or a noble gas.", "properties": {"work of separation": {"bar": "missed, with an error in a change of 1.18 J/m², against a bar of 0.45 and 1.44 for predicting no change", "least_change_taken_as_resolved": "1.45 J/m²"}, "contact potential": {"bar": "missed, with an error in a change of 0.41 eV, against a bar of 0.30 and 0.82 for predicting no change", "least_change_taken_as_resolved": "0.45 eV"}}}, "warnings": ["r²SCAN often makes a magnetic metal's moments too large, as it may Fe₃Si's.", "Nothing tests how far the two crystals would react in time, or whether this interface could be grown. Other faces, endings or oxygen contents can give very different values."], "substrate": {"formula": "Fe3Si", "space_group": "Fm-3m", "lattice_lengths_A": [5.609, 5.609, 5.609], "face": "(100)", "cells_in_the_ending": 1, "outer_planes_before_relaxing": "Fe₂, FeSi at 1.4 Å, Fe₂ at 2.8 Å", "on_the_relaxed_bare_face": "each element's outermost atom lies at a depth of 0.0 Å for Fe and 1.5 Å for Si", "bare_work_function_eV": 4.25}, "film": {"formula": "ScSe", "space_group": "Fm-3m", "lattice_lengths_A": [5.454, 5.454, 5.454], "face": "(100)", "cells_in_the_ending": 1, "outer_planes_before_relaxing": "ScSe, ScSe at 2.7 Å", "on_the_relaxed_bare_face": "each element's outermost atom lies at a depth of 0.0 Å for Se and 0.4 Å for Sc", "note": "The lattice lengths are the unstrained crystal's, and the bare levels the strained film's.", "bare_work_function_eV": 2.92}, "fit": "1 cell of ScSe(100) on 1 of Fe₃Si(100), with [01-1] along [011], in 15.7 Å² and 30 atoms; the film is strained by +2.8% and +2.8% in the plane and −0.7% along its normal", "values": {"work_of_separation_J_per_m2": 1.98, "shortest_distance_across_A": 2.72, "contact_potential_eV": -1.33}, "standard_errors": {}, "definitions": {"work_of_separation_J_per_m2": "The energy to part the interface into two relaxed slabs, with the film still strained.", "shortest_distance_across_A": "The shortest distance between an atom of the substrate and one of the film.", "contact_potential_eV": "The film's work function less the substrate's, on the bare faces that join."}, "search": ["the learned potential PET-MAD, with D3's dispersion, relaxed 32 placings of 2 pairs of endings, and has a work of separation of 3.51 J/m² for this one", "Fe₃Si ends, before relaxing and in one cell of its face, in Fe₂, FeSi at 1.4 Å, Fe₂ at 2.8 Å", "ScSe ends, before relaxing and in one cell of its face, in ScSe, ScSe at 2.7 Å", "the potential has no spin, and was given Cr in place of Fe", "in the search, magnetic Fe₃Si kept its bulk's structure throughout"], "other_endings": ["in the same DFT with Fe₃Si ending in FeSi, Fe₂ at 1.4 Å, FeSi at 2.8 Å, which ranks 0.19 J/m² behind: contact potential −1.05 eV and work of separation 1.77 J/m², with a bare work function of 3.97 eV for Fe₃Si and Se–Fe nearest across (its joined cell's furthest atom, of Si, moved 0.10 Å)"], "bonding": "shortest distance across 2.72 Å (Se–Fe, the film's atom first); contacts within 1.17 times their covalent radii and 0.7 Å of both atoms' shortest: Se–Fe 25.4 per nm² at 2.72–2.73 Å, Sc–Fe 25.4 per nm² at 2.85–2.86 Å", "magnetism": ["bulk Fe₃Si is ferromagnetic, with 2.1 to 2.6 µB on Fe and 6.5 µB for each formula unit, which came lowest from 10 collinear starts in VASP's r²SCAN before it was relaxed, by 89 meV for each magnetic atom; longer and non-collinear orders weren't tried, and the real crystal's may differ", "in our DFT code's spheres, which differ from VASP's, its magnetic atoms nearest the interface have 2.7 µB on Fe, against 3.0 µB on Fe at the bare face; inside the slab they have 2.1 to 2.7 µB on Fe", "with spins started as in the bulk, the joined cell has 34.2 µB, and its parts 35.1"], "moments_of_the_structures_atoms_bohr_magnetons": [3.01, -0.04, 2.19, 2.19, 2.61, -0.09, 2.14, 2.14, 2.66, -0.09, 2.08, 2.08, 2.62, -0.09, 2.09, 2.09, 2.72, -0.07, 2.67, 2.67, 0.04, 0.0, 0.02, 0.0, 0.06, 0.0, 0.08, -0.0, -0.36, 0.04], "structure": {"cell_A": [[3.966, 0.0, 0.0], [0.0, 3.966, 0.0], [0.0, 0.0, 38.4]], "symbols": "Fe Si Fe Fe Fe Si Fe Fe Fe Si Fe Fe Fe Si Fe Fe Fe Si Fe Fe Sc Se Sc Se Sc Se Sc Se Sc Se", "substrate_atoms": 20, "positions_from_the_learned_potential_A": [[1.98, 1.98, 6.56], [0.0, 0.0, 6.56], [3.97, 1.98, 7.96], [1.98, 0.0, 7.96], [0.0, 0.0, 9.36], [1.98, 1.98, 9.36], [1.98, 0.0, 10.76], [0.0, 1.98, 10.76], [1.98, 1.98, 12.17], [0.0, 0.0, 12.17], [0.0, 1.98, 13.57], [1.98, 0.0, 13.57], [0.0, 0.0, 14.97], [1.98, 1.98, 14.97], [1.98, 0.0, 16.37], [0.0, 1.98, 16.37], [1.98, 1.98, 17.77], [0.0, 0.0, 17.77], [0.0, 1.98, 19.18], [1.98, 0.0, 19.18], [0.01, 0.02, 31.53], [2.0, 2.0, 31.84], [2.0, 2.0, 29.08], [0.01, 0.02, 28.97], [0.01, 0.02, 26.34], [1.99, 2.01, 26.34], [2.0, 2.0, 23.61], [0.01, 0.02, 23.68], [3.96, 0.0, 21.04], [1.98, 1.99, 20.76]], "relaxed_positions_A": [[1.98, 1.98, 6.56], [0.0, 0.0, 6.56], [3.97, 1.98, 7.96], [1.98, 0.0, 7.96], [0.0, 0.0, 9.36], [1.98, 1.98, 9.36], [1.98, 0.0, 10.76], [0.0, 1.98, 10.76], [1.98, 1.98, 12.17], [0.0, 0.0, 12.17], [0.0, 1.98, 13.57], [1.98, 0.0, 13.57], [0.0, 0.0, 14.97], [1.98, 1.98, 14.96], [1.98, 0.0, 16.37], [-0.0, 1.98, 16.37], [1.98, 1.98, 17.71], [0.0, 0.0, 17.75], [-0.0, 1.99, 19.27], [1.98, 0.0, 19.27], [0.01, 0.01, 31.83], [1.99, 1.99, 32.14], [1.99, 1.99, 29.38], [0.01, 0.01, 29.27], [0.0, 0.01, 26.64], [1.99, 2.0, 26.64], [1.99, 1.99, 23.88], [0.01, 0.01, 23.97], [3.97, 0.01, 21.32], [1.99, 1.99, 21.14]], "largest_force_eV_per_A": 0.031}, "run_times": ["structure search with the learned potential PET-MAD and D3 (30 atoms): 86 s on 16 vCPUs (AMD EPYC).", "r²SCAN+rVV10 relaxation of a slab in our DFT code, 6 runs (10 to 30 atoms): 25 to 621 s each on 16 vCPUs (AMD EPYC, Intel Xeon).", "r²SCAN+rVV10 single point of a slab in our DFT code, 5 runs (10 to 30 atoms): 8 to 242 s each on 16 vCPUs (AMD EPYC, Intel Xeon)."]}